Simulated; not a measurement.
{"formula": "V6O11F", "space_group": "P1", "property": "Bader charges", "method": {"name": "r²SCAN+U (U = 1 eV on V), with Bader's analysis of the density", "program": "our DFT code", "known_error": "In our tests on over 100 crystals, our DFT code's and VASP's mean charges of an element differed by 0.01 e in the median, and by about 0.3 e at most, in perchlorates, where our DFT code's match a calculation with all the electrons."}, "notes": ["Sites are numbered by element in the order of the structure's list, and are given only where an element's atoms differ by 0.05 e or more.", "A Bader charge is not an oxidation state: in a salt it's usually smaller, and in an alloy it also counts how the atoms share the space.", "Our own script averages the atoms' charges, and gives any maximum of the density on a bond between two like atoms of a non-metal or metalloid to those atoms.", "The remaining notes are on the crystal's structure and ground state.", "In our tests on oxides, the gap in r²SCAN with a U missed measured ones by 0.5 eV on average, and was about as often too wide as too narrow.", "r²SCAN+U can choose the wrong magnetic order, or give one to a crystal that really has none."], "structure": {"cell": {"a": 4.498, "b": 5.392, "c": 7.488, "alpha": 86.65, "beta": 88.87, "gamma": 88.62}, "sites": [["V", "1a", 0, 0, 0], ["V", "1a", 0.0399, 0.6942, 0.3515], ["V", "1a", 0.0587, 0.3705, 0.6888], ["V", "1a", 0.5145, 0.191, 0.3235], ["V", "1a", 0.5199, 0.8444, 0.6759], ["V", "1a", 0.5252, 0.5064, 0.025], ["O", "1a", 0.2267, 0.7171, 0.1027], ["O", "1a", 0.2293, 0.3707, 0.448], ["O", "1a", 0.2124, 0.0518, 0.7769], ["O", "1a", 0.317, 0.2164, 0.1085], ["O", "1a", 0.3196, 0.8753, 0.4381], ["O", "1a", 0.3254, 0.5494, 0.7788], ["O", "1a", 0.7247, 0.8179, 0.9143], ["O", "1a", 0.7273, 0.4779, 0.2417], ["O", "1a", 0.8167, 0.9783, 0.2506], ["O", "1a", 0.8283, 0.6403, 0.5734], ["O", "1a", 0.8161, 0.3203, 0.9043], ["F", "1a", 0.7237, 0.1499, 0.5741]], "relaxed_in": "r²SCAN+U (U = 1 eV on V)", "starting_structure": "a calculated one from the Alexandria database"}, "values": {"mean_charges_e": {"V": 2.2, "O": -1.13, "F": -0.77}, "charges_of_unlike_sites_e": {"V1": 2.22, "V2": 2.22, "V3": 2.22, "V4": 2.22, "V5": 2.07, "V6": 2.22, "O1": -1.13, "O2": -1.14, "O3": -1.15, "O4": -1.12, "O5": -1.11, "O6": -1.1, "O7": -1.1, "O8": -1.13, "O9": -1.14, "O10": -1.15, "O11": -1.14}, "mean_basin_volumes_Å3": {"V": 7.1, "O": 11.6, "F": 11.0}}, "ground_state": {"method": "r²SCAN+U", "program": "our DFT code", "energy_above_hull_meV_per_atom": 7, "magnetic_order": "antiferromagnetic", "kind_of_order_is_decided_in_this_method": false}, "run_times": {"this_property": ["Our DFT code, r²SCAN+U single point with Bader charges (36 atoms, 112 k-points, spin-polarised): 97 s on 16 vCPUs (AMD EPYC)."]}}